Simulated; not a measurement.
{"formula": "CoAs3", "space_group": "Im-3", "property": "the elastic constants, and the bulk, shear and Young's moduli", "method": {"name": "small strains, starting from the crystal as relaxed in LAK", "program": "VASP 6.6.1", "run_in": "LAK", "as_run": ["VASP strained the relaxed crystal, in LAK."], "in_general": "The cell is strained slightly along each independent direction, its atoms are relaxed, and the elastic constants are read from the stresses, in the ground state's own method and magnetic order. The moduli are Hill's means for a dense polycrystal at 0 K. They say how a perfect crystal gives at first, and nothing of when it yields or breaks. Our DFT code, VASP or ABINIT gives the forces and stresses, and our own scripts fit the constants to them. Outside our DFT code they also relax the atoms, and they correct VASP's stress for its cutoff."}, "notes": ["VASP strained the relaxed crystal, in LAK."], "values": {"bulk_modulus_in_GPa": 102, "shear_modulus_in_GPa": 92, "Young's_modulus_in_GPa": 212}, "structure": {"cell": {"a": 8.34}, "sites": [["Co", "8c", 0.25, 0.25, 0.25], ["As", "24g", 0, 0.149, 0.3438]], "relaxed_in": "LAK", "starting_structure": "a measured one from the Crystallography Open Database"}, "notes_on_the_results": {"notes": ["Elastic constants in GPa (atoms relaxed under strains of about 1%): C₁₁ = 235, C₁₂ = 35.9, C₄₄ = 86.8.", "A polycrystal, by Hill's mean: bulk modulus 102 GPa, shear modulus 91.7 GPa, Young's modulus 212 GPa, Poisson's ratio 0.15."]}, "run_times": {"this_calculation": ["The learned potential PET-OMat, finite-difference Hessian to precondition DFT's relaxation, 2 runs (16 atoms): 9 s each on 4 vCPUs (AMD EPYC).", "VASP, LAK relaxation in a fixed cell for the elastic constants, 2 runs (16 atoms, 8×8×8 k-mesh, 3 steps): 54 to 60 min each on 32 vCPUs (AMD EPYC).", "Together these used 61 vCPU-hours."]}}